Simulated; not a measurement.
{"material": "amorphous HfO₂ on In₂AsP", "family": "amorphous insulators on silicon, germanium and other cubic channels", "design": {"channel": "In2AsP", "host": "Hf", "guest": null, "share": 0.1, "nitrogen": 0}, "what": "one periodic stack of amorphous HfO₂ and In₂AsP(001), with two interfaces", "formula": "Hf48In48As20O108P20", "method": "A stack is periodic, with two abrupt interfaces on In₂AsP(001), and has no native oxide, interlayer, hydrogen or fixed charge. Both of the channel's faces end in In. The insulator has just enough extra anions to take the electrons of the faces' cut bonds. The channel is an unstrained, ordered cell of eight atoms, and not a random alloy. The insulator was melted and quenched between the faces by the learned potential PET-MAD, with every mass set to 25 u, under restraints that keep the channel whole, its back bonds free of anions, the anions apart and the film unpolarised. Then r²SCAN relaxed it for up to about eight steps at one k-point, with the channel's inner planes held, and lined up the two sides by the potentials at their atoms. The insulator's edges are medians over 6 cells of the glass alone, which PET-MAD quenched and r²SCAN relaxed. They are from PBE0 with 1/ε∞ of exact exchange, in one snapshot of PET-MAD's zero-point and 300 K vibrations. The channel's edges are HSE06's at r²SCAN's lattice, with the valence edge raised as spin–orbit coupling raises r²SCAN's. The code is our DFT code, but for the channel's lattice and spin–orbit shift and the glass's ε∞, which are VASP's.", "check_against_measurements": {"summary": "This method failed its check, against internal photoemission from one group on 12 channels and photoemission from seven groups on silicon. Between channels, a change in the insulator's conduction edge over the channel's valence edge was 0.68 eV off (root mean square), where 0.5 was allowed and predicting no change gives 0.70. A change of insulator was 0.69 eV off for electrons, against 0.64, and 0.87 for holes, against 0.92. Without silica, both were about twice as far off as predicting no change. Against internal photoemission, the conduction edges of insulators other than silica lay 0.5 eV too low on silicon, on average, and 0.5 eV too high on germanium. Barriers for holes were 0.7 eV too high on average, and Al₂O₃'s and HfO₂'s on silicon 0.9 to 2.3 eV too high. Nine of the alloy channels weren't compared, SiGe among them. The channel's gap, which the barrier for electrons subtracts, is unchecked, as are the density, the permittivity and the bonds.", "properties": {}}, "caveats": ["The potential feels no long-range field, and it sets where the ions near the interface end up, and so the interface's dipole. Melting eight pairs again in r²SCAN moved their mean barriers by up to 0.7 eV, and the standard errors leave that out.", "A stack has a gap if r²SCAN gives it over 0.3 eV at its one k-point. The others are averaged in, and the mean is unsound if they are the majority.", "By our own rule, a cell is partly crystallised if its cations' strongest Bragg peak is over half a perfect crystal's. Glassy ones have 0.15 to 0.4 of it, and some lie between.", "The hybrid's gaps of these glasses can miss those of real films by about 2 eV either way. Silica's is 9.9 eV against a measured 8.9 (Afanas'ev and Stesmans, 2000)."], "this_stack": {"electron_barrier_ev": 3.181, "hole_barrier_ev": 2.31, "r2scan_gap_at_one_k_point_ev": 1.608}, "mean_of_all_stacks": {"electron_barrier_ev": 2.99, "hole_barrier_ev": 2.499, "percent_with_a_gap": 100.0}, "partly_crystallised": false, "strongest_bragg_peak_of_the_cations": 0.233, "mean_atom_of_the_channel_faces": {"bonds_to_insulator_anions": 2.375, "bonds_to_insulator_cations": 0.125, "bonds_along_the_face": 0.0, "share_with_under_four_bonds": 0.0}, "largest_force_left_ev_angstrom": 0.131, "quench_ps": 13.8, "structure_from_learned_potential": {"lattice_angstrom": [[12.012, 0.0, 0.0], [0.0, 12.012, 0.0], [0.0, 0.0, 33.167]], "sites_fractional": [["In", 0.9628, 0.99, 0.4496], ["In", 0.2765, 0.2724, 0.4554], ["In", 0.0062, 0.4749, 0.4456], ["In", 0.2126, 0.7539, 0.4473], ["In", 0.5324, 0.0266, 0.4561], ["In", 0.7566, 0.2766, 0.4474], ["In", 0.4934, 0.4945, 0.4548], ["In", 0.7701, 0.7513, 0.443], ["P", 0.1421, 0.3638, 0.405], ["As", 0.3838, 0.1256, 0.4108], ["P", 0.1112, 0.8919, 0.4056], ["As", 0.3747, 0.637, 0.4118], ["P", 0.6187, 0.3867, 0.4064], ["As", 0.8641, 0.13, 0.4028], ["P", 0.625, 0.8762, 0.4102], ["As", 0.8825, 0.6111, 0.4026], ["In", 0.0073, 0.2471, 0.3619], ["In", 0.2496, 0.0058, 0.3626], ["In", 0.0056, 0.7503, 0.3606], ["In", 0.251, 0.5055, 0.363], ["In", 0.5046, 0.2499, 0.3619], ["In", 0.742, 0.9979, 0.3607], ["In", 0.5042, 0.7517, 0.3632], ["In", 0.7426, 0.5, 0.3595], ["P", 0.125, 0.125, 0.3169], ["As", 0.375, 0.375, 0.3169], ["P", 0.125, 0.625, 0.3169], ["As", 0.375, 0.875, 0.3169], ["P", 0.625, 0.125, 0.3169], ["As", 0.875, 0.375, 0.3169], ["P", 0.625, 0.625, 0.3169], ["As", 0.875, 0.875, 0.3169], ["In", 0.004, 0.0, 0.2716], ["In", 0.246, 0.25, 0.2716], ["In", 0.004, 0.5, 0.2716], ["In", 0.246, 0.75, 0.2716], ["In", 0.504, 0.0, 0.2716], ["In", 0.746, 0.25, 0.2716], ["In", 0.504, 0.5, 0.2716], ["In", 0.746, 0.75, 0.2716], ["P", 0.125, 0.375, 0.2263], ["As", 0.375, 0.125, 0.2263], ["P", 0.125, 0.875, 0.2263], ["As", 0.375, 0.625, 0.2263], ["P", 0.625, 0.375, 0.2263], ["As", 0.875, 0.125, 0.2263], ["P", 0.625, 0.875, 0.2263], ["As", 0.875, 0.625, 0.2263], ["In", 0.004, 0.25, 0.1811], ["In", 0.246, 0.0, 0.1811], ["In", 0.004, 0.75, 0.1811], ["In", 0.246, 0.5, 0.1811], ["In", 0.504, 0.25, 0.1811], ["In", 0.746, 0.0, 0.1811], ["In", 0.504, 0.75, 0.1811], ["In", 0.746, 0.5, 0.1811], ["P", 0.125, 0.125, 0.1358], ["As", 0.375, 0.375, 0.1358], ["P", 0.125, 0.625, 0.1358], ["As", 0.375, 0.875, 0.1358], ["P", 0.625, 0.125, 0.1358], ["As", 0.875, 0.375, 0.1358], ["P", 0.625, 0.625, 0.1358], ["As", 0.875, 0.875, 0.1358], ["In", 0.0084, 0.9964, 0.0907], ["In", 0.2564, 0.2416, 0.0869], ["In", 0.0056, 0.4981, 0.0901], ["In", 0.2406, 0.7518, 0.0899], ["In", 0.5046, 0.0019, 0.09], ["In", 0.744, 0.2518, 0.0893], ["In", 0.5062, 0.4948, 0.0928], ["In", 0.7482, 0.7482, 0.0924], ["P", 0.127, 0.3738, 0.0453], ["As", 0.3923, 0.1172, 0.0379], ["P", 0.1226, 0.8746, 0.0425], ["As", 0.3646, 0.6074, 0.0504], ["P", 0.6201, 0.3755, 0.0447], ["As", 0.8697, 0.1134, 0.0444], ["P", 0.6268, 0.87, 0.0469], ["As", 0.8721, 0.6275, 0.0454], ["In", 0.0226, 0.2218, 0.007], ["In", 0.2581, 0.9833, 0.9946], ["In", 0.9881, 0.7551, 0.9968], ["In", 0.2708, 0.4721, 0.9964], ["In", 0.5106, 0.2648, 0.9889], ["In", 0.7645, 0.9646, 0.0], ["In", 0.492, 0.7421, 0.0114], ["In", 0.7153, 0.529, 0.0029], ["O", 0.3196, 0.5291, 0.597], ["O", 0.8967, 0.7445, 0.5792], ["O", 0.6509, 0.1543, 0.4736], ["O", 0.2915, 0.5933, 0.5183], ["Hf", 0.6669, 0.0947, 0.7394], ["Hf", 0.2791, 0.7721, 0.9319], ["Hf", 0.2346, 0.2386, 0.9419], ["O", 0.3411, 0.4511, 0.7485], ["Hf", 0.7641, 0.3642, 0.745], ["O", 0.5504, 0.1799, 0.569], ["O", 0.9037, 0.0489, 0.6165], ["O", 0.0527, 0.5131, 0.8886], ["O", 0.3821, 0.8228, 0.8873], ["O", 0.3478, 0.3235, 0.9779], ["O", 0.0451, 0.9343, 0.674], ["O", 0.5262, 0.6631, 0.6332], ["O", 0.2543, 0.3714, 0.8615], ["O", 0.7306, 0.9491, 0.8646], ["O", 0.5085, 0.5484, 0.7022], ["O", 0.3218, 0.1624, 0.5878], ["O", 0.8704, 0.856, 0.9673], ["O", 0.9932, 0.074, 0.4999], ["Hf", 0.1778, 0.2213, 0.5577], ["Hf", 0.2347, 0.5066, 0.8956], ["O", 0.1704, 0.8652, 0.7319], ["O", 0.4881, 0.4049, 0.5865], ["Hf", 0.9283, 0.6053, 0.6098], ["O", 0.1446, 0.7857, 0.5094], ["O", 0.2939, 0.047, 0.6655], ["Hf", 0.6947, 0.2454, 0.8212], ["O", 0.9842, 0.2769, 0.9489], ["O", 0.9563, 0.2473, 0.6645], ["Hf", 0.427, 0.7, 0.8393], ["O", 0.9829, 0.7239, 0.6514], ["O", 0.3568, 0.1405, 0.9235], ["O", 0.929, 0.7856, 0.8837], ["O", 0.6389, 0.7373, 0.6931], ["O", 0.8175, 0.0327, 0.7071], ["O", 0.1046, 0.0751, 0.5707], ["Hf", 0.9865, 0.3906, 0.6877], ["O", 0.7231, 0.21, 0.6231], ["Hf", 0.7528, 0.8735, 0.7102], ["O", 0.7698, 0.9986, 0.5435], ["Hf", 0.9639, 0.1965, 0.7773], ["O", 0.2488, 0.9422, 0.9313], ["O", 0.8063, 0.2199, 0.5374], ["O", 0.7369, 0.429, 0.5033], ["O", 0.4002, 0.5704, 0.8785], ["O", 0.608, 0.4292, 0.6495], ["O", 0.715, 0.9944, 0.9412], ["O", 0.288, 0.0255, 0.7531], ["Hf", 0.8473, 0.913, 0.9074], ["O", 0.7935, 0.438, 0.9583], ["O", 0.8345, 0.5047, 0.5682], ["Hf", 0.3232, 0.8526, 0.7606], ["O", 0.9338, 0.3301, 0.742], ["O", 0.5226, 0.0225, 0.8748], ["O", 0.1225, 0.8474, 0.6015], ["Hf", 0.461, 0.7131, 0.6897], ["O", 0.8862, 0.7947, 0.7297], ["O", 0.6088, 0.2717, 0.8718], ["O", 0.5914, 0.1095, 0.8005], ["O", 0.3021, 0.765, 0.8094], ["O", 0.5695, 0.7787, 0.8362], ["O", 0.6779, 0.5103, 0.7419], ["Hf", 0.6983, 0.5588, 0.5327], ["Hf", 0.6688, 0.1238, 0.5323], ["O", 0.6859, 0.9284, 0.7653], ["O", 0.9074, 0.336, 0.4682], ["Hf", 0.687, 0.3707, 0.9141], ["O", 0.5329, 0.542, 0.5164], ["O", 0.3077, 0.9472, 0.549], ["O", 0.3635, 0.3693, 0.6624], ["Hf", 0.2484, 0.5709, 0.7172], ["Hf", 0.6525, 0.103, 0.9011], ["O", 0.2132, 0.2053, 0.7021], ["O", 0.3861, 0.3843, 0.4855], ["O", 0.9578, 0.6014, 0.9519], ["Hf", 0.3008, 0.2161, 0.6479], ["O", 0.8641, 0.8643, 0.4767], ["O", 0.6777, 0.7776, 0.5661], ["Hf", 0.2365, 0.316, 0.745], ["Hf", 0.8956, 0.3744, 0.5279], ["O", 0.3666, 0.8215, 0.9807], ["O", 0.0457, 0.0928, 0.7444], ["O", 0.86, 0.3546, 0.8923], ["O", 0.5292, 0.0143, 0.5193], ["O", 0.8287, 0.4602, 0.6917], ["O", 0.2308, 0.1882, 0.5044], ["O", 0.6244, 0.9877, 0.6901], ["Hf", 0.4415, 0.4977, 0.639], ["O", 0.3304, 0.2448, 0.7895], ["O", 0.3555, 0.692, 0.7378], ["O", 0.4741, 0.1784, 0.6494], ["Hf", 0.1468, 0.9166, 0.5512], ["Hf", 0.4151, 0.0998, 0.7837], ["O", 0.4921, 0.1126, 0.7298], ["O", 0.1202, 0.2928, 0.7857], ["O", 0.639, 0.2139, 0.947], ["Hf", 0.466, 0.015, 0.6745], ["Hf", 0.8329, 0.1424, 0.6605], ["O", 0.7619, 0.6255, 0.6336], ["O", 0.0239, 0.483, 0.6381], ["Hf", 0.9505, 0.1944, 0.8912], ["O", 0.1166, 0.6141, 0.4573], ["O", 0.7598, 0.6832, 0.5018], ["Hf", 0.1318, 0.6166, 0.5183], ["O", 0.325, 0.6145, 0.6668], ["Hf", 0.429, 0.0365, 0.5701], ["O", 0.1756, 0.4136, 0.9431], ["Hf", 0.1632, 0.0274, 0.709], ["Hf", 0.6117, 0.9285, 0.8219], ["Hf", 0.5766, 0.2761, 0.6191], ["O", 0.5867, 0.6337, 0.9733], ["O", 0.01, 0.4915, 0.5092], ["O", 0.4483, 0.9353, 0.7946], ["O", 0.797, 0.1555, 0.7787], ["O", 0.79, 0.8595, 0.647], ["Hf", 0.8184, 0.8366, 0.536], ["O", 0.2186, 0.3949, 0.5494], ["O", 0.4207, 0.8704, 0.7041], ["Hf", 0.5082, 0.552, 0.9273], ["O", 0.7997, 0.36, 0.8039], ["Hf", 0.358, 0.0045, 0.8885], ["O", 0.0084, 0.2686, 0.5549], ["O", 0.108, 0.6458, 0.7246], ["O", 0.7208, 0.2335, 0.7077], ["O", 0.5992, 0.3307, 0.7749], ["Hf", 0.1972, 0.2313, 0.8375], ["O", 0.9441, 0.041, 0.9105], ["O", 0.1752, 0.2989, 0.619], ["O", 0.2951, 0.0854, 0.8409], ["Hf", 0.1703, 0.4612, 0.6027], ["O", 0.5429, 0.4072, 0.9493], ["O", 0.0141, 0.1795, 0.8348], ["O", 0.3278, 0.5852, 0.9479], ["O", 0.1143, 0.7583, 0.9513], ["Hf", 0.5132, 0.4741, 0.761], ["O", 0.7862, 0.1611, 0.8693], ["O", 0.6372, 0.5164, 0.8935], ["Hf", 0.9664, 0.8818, 0.6201], ["Hf", 0.3804, 0.468, 0.5403], ["O", 0.0789, 0.5875, 0.5764], ["O", 0.9615, 0.9218, 0.5562], ["Hf", 0.9354, 0.0998, 0.5538], ["O", 0.1968, 0.6725, 0.8869], ["O", 0.1461, 0.4274, 0.7093], ["Hf", 0.6818, 0.5489, 0.682], ["Hf", 0.0331, 0.7825, 0.7062], ["O", 0.1318, 0.2078, 0.8943], ["O", 0.1635, 0.1408, 0.9822], ["Hf", 0.6713, 0.7623, 0.624], ["Hf", 0.9529, 0.4369, 0.9327], ["O", 0.4906, 0.9558, 0.6173], ["Hf", 0.0338, 0.6781, 0.9056], ["O", 0.4888, 0.5818, 0.8009]]}, "structure_after_r2scan": {"lattice_angstrom": [[12.012, 0.0, 0.0], [0.0, 12.012, 0.0], [0.0, 0.0, 33.167]], "sites_fractional": [["In", 0.9681, 0.9955, 0.4525], ["In", 0.276, 0.2773, 0.4565], ["In", 0.007, 0.481, 0.4461], ["In", 0.2124, 0.7558, 0.4478], ["In", 0.5276, 0.0329, 0.4553], ["In", 0.7474, 0.2904, 0.4565], ["In", 0.4913, 0.4995, 0.4538], ["In", 0.774, 0.7617, 0.4404], ["P", 0.141, 0.3662, 0.4055], ["As", 0.3787, 0.1295, 0.4105], ["P", 0.1108, 0.8939, 0.4056], ["As", 0.3738, 0.6415, 0.4113], ["P", 0.6185, 0.3879, 0.4073], ["As", 0.8615, 0.1391, 0.4089], ["P", 0.6239, 0.8825, 0.4096], ["As", 0.8827, 0.6147, 0.402], ["In", 0.005, 0.2454, 0.3634], ["In", 0.2493, 0.0059, 0.3624], ["In", 0.0073, 0.7519, 0.3606], ["In", 0.2515, 0.5065, 0.3634], ["In", 0.5051, 0.2506, 0.3625], ["In", 0.7489, 0.0052, 0.3625], ["In", 0.5061, 0.7535, 0.3628], ["In", 0.743, 0.5001, 0.3599], ["P", 0.125, 0.125, 0.3169], ["As", 0.375, 0.375, 0.3169], ["P", 0.125, 0.625, 0.3169], ["As", 0.375, 0.875, 0.3169], ["P", 0.625, 0.125, 0.3169], ["As", 0.875, 0.375, 0.3169], ["P", 0.625, 0.625, 0.3169], ["As", 0.875, 0.875, 0.3169], ["In", 0.004, 0.0, 0.2716], ["In", 0.246, 0.25, 0.2716], ["In", 0.004, 0.5, 0.2716], ["In", 0.246, 0.75, 0.2716], ["In", 0.504, 0.0, 0.2716], ["In", 0.746, 0.25, 0.2716], ["In", 0.504, 0.5, 0.2716], ["In", 0.746, 0.75, 0.2716], ["P", 0.125, 0.375, 0.2263], ["As", 0.375, 0.125, 0.2263], ["P", 0.125, 0.875, 0.2263], ["As", 0.375, 0.625, 0.2263], ["P", 0.625, 0.375, 0.2263], ["As", 0.875, 0.125, 0.2263], ["P", 0.625, 0.875, 0.2263], ["As", 0.875, 0.625, 0.2263], ["In", 0.004, 0.25, 0.1811], ["In", 0.246, 0.0, 0.1811], ["In", 0.004, 0.75, 0.1811], ["In", 0.246, 0.5, 0.1811], ["In", 0.504, 0.25, 0.1811], ["In", 0.746, 0.0, 0.1811], ["In", 0.504, 0.75, 0.1811], ["In", 0.746, 0.5, 0.1811], ["P", 0.125, 0.125, 0.1358], ["As", 0.375, 0.375, 0.1358], ["P", 0.125, 0.625, 0.1358], ["As", 0.375, 0.875, 0.1358], ["P", 0.625, 0.125, 0.1358], ["As", 0.875, 0.375, 0.1358], ["P", 0.625, 0.625, 0.1358], ["As", 0.875, 0.875, 0.1358], ["In", 0.0074, 0.9961, 0.0902], ["In", 0.2567, 0.2407, 0.0877], ["In", 0.0039, 0.4993, 0.0907], ["In", 0.2406, 0.7526, 0.0896], ["In", 0.5037, 0.0027, 0.0899], ["In", 0.7453, 0.2506, 0.0892], ["In", 0.5067, 0.4949, 0.0927], ["In", 0.7489, 0.7474, 0.0922], ["P", 0.1254, 0.3718, 0.0474], ["As", 0.3912, 0.1196, 0.0378], ["P", 0.1216, 0.8737, 0.0418], ["As", 0.3639, 0.6073, 0.0508], ["P", 0.6204, 0.3745, 0.0452], ["As", 0.8695, 0.1124, 0.0439], ["P", 0.6254, 0.8694, 0.0475], ["As", 0.8727, 0.6267, 0.0452], ["In", 0.0264, 0.2194, 0.0072], ["In", 0.2554, 0.9869, 0.9946], ["In", 0.9856, 0.7533, 0.9952], ["In", 0.2631, 0.4725, 0.9986], ["In", 0.5091, 0.2665, 0.9889], ["In", 0.7613, 0.9644, 0.0001], ["In", 0.4922, 0.7408, 0.0117], ["In", 0.7159, 0.5274, 0.0031], ["O", 0.3324, 0.5589, 0.5918], ["O", 0.8723, 0.7568, 0.5867], ["O", 0.6457, 0.1554, 0.4751], ["O", 0.294, 0.5977, 0.5125], ["Hf", 0.6635, 0.0998, 0.7403], ["Hf", 0.2759, 0.7713, 0.933], ["Hf", 0.2402, 0.243, 0.94], ["O", 0.3426, 0.4523, 0.7478], ["Hf", 0.7643, 0.3664, 0.7472], ["O", 0.5462, 0.1859, 0.5702], ["O", 0.898, 0.0649, 0.6159], ["O", 0.0552, 0.5105, 0.8881], ["O", 0.3772, 0.8226, 0.8877], ["O", 0.3474, 0.3319, 0.9763], ["O", 0.0479, 0.9457, 0.6741], ["O", 0.5509, 0.6631, 0.6348], ["O", 0.26, 0.3514, 0.8755], ["O", 0.7252, 0.9496, 0.8648], ["O", 0.5055, 0.5572, 0.7036], ["O", 0.3162, 0.1805, 0.5912], ["O", 0.8624, 0.8516, 0.9679], ["O", 0.0309, 0.048, 0.5058], ["Hf", 0.1743, 0.2356, 0.5608], ["Hf", 0.2332, 0.5051, 0.8995], ["O", 0.1672, 0.8783, 0.7344], ["O", 0.4858, 0.4131, 0.5868], ["Hf", 0.9434, 0.6131, 0.6103], ["O", 0.1425, 0.7899, 0.5089], ["O", 0.2852, 0.0684, 0.6672], ["Hf", 0.6917, 0.2473, 0.8228], ["O", 0.9743, 0.2696, 0.951], ["O", 0.9528, 0.2569, 0.6662], ["Hf", 0.4201, 0.7004, 0.8402], ["O", 0.9909, 0.7365, 0.65], ["O", 0.3599, 0.1375, 0.925], ["O", 0.9234, 0.7825, 0.8841], ["O", 0.6514, 0.7396, 0.6939], ["O", 0.8152, 0.0409, 0.7073], ["O", 0.1015, 0.0885, 0.5759], ["Hf", 0.9851, 0.3996, 0.6905], ["O", 0.7196, 0.2229, 0.6237], ["Hf", 0.7572, 0.8809, 0.7104], ["O", 0.7189, 0.9677, 0.5451], ["Hf", 0.9599, 0.2048, 0.7816], ["O", 0.2474, 0.9419, 0.9325], ["O", 0.8078, 0.2005, 0.5341], ["O", 0.7344, 0.4217, 0.5083], ["O", 0.3989, 0.5696, 0.8807], ["O", 0.6013, 0.4355, 0.6509], ["O", 0.7062, 0.9899, 0.9419], ["O", 0.2881, 0.0343, 0.7532], ["Hf", 0.8392, 0.9074, 0.9079], ["O", 0.7992, 0.4365, 0.9601], ["O", 0.8421, 0.5209, 0.5668], ["Hf", 0.3218, 0.8576, 0.76], ["O", 0.9344, 0.334, 0.7442], ["O", 0.5188, 0.0217, 0.8746], ["O", 0.1084, 0.8604, 0.5952], ["Hf", 0.4708, 0.7282, 0.6907], ["O", 0.8923, 0.8031, 0.7284], ["O", 0.6081, 0.2733, 0.8737], ["O", 0.5885, 0.1121, 0.8018], ["O", 0.3009, 0.7669, 0.8082], ["O", 0.561, 0.7809, 0.8352], ["O", 0.6751, 0.5119, 0.7441], ["Hf", 0.6976, 0.5729, 0.5326], ["Hf", 0.6588, 0.1167, 0.5338], ["O", 0.6825, 0.9329, 0.7649], ["O", 0.908, 0.3453, 0.4696], ["Hf", 0.6944, 0.3677, 0.916], ["O", 0.5354, 0.5475, 0.5145], ["O", 0.2919, 0.9668, 0.5461], ["O", 0.3101, 0.434, 0.6581], ["Hf", 0.2657, 0.5713, 0.7096], ["Hf", 0.6486, 0.1015, 0.9018], ["O", 0.2134, 0.2246, 0.707], ["O", 0.3871, 0.3883, 0.485], ["O", 0.9607, 0.6003, 0.9514], ["Hf", 0.2899, 0.2336, 0.6513], ["O", 0.861, 0.8729, 0.4777], ["O", 0.6755, 0.7263, 0.5645], ["Hf", 0.2242, 0.331, 0.7518], ["Hf", 0.897, 0.3863, 0.529], ["O", 0.366, 0.8185, 0.9811], ["O", 0.0462, 0.1079, 0.7473], ["O", 0.8647, 0.3532, 0.8937], ["O", 0.509, 0.0288, 0.5175], ["O", 0.8273, 0.4614, 0.6958], ["O", 0.2307, 0.2036, 0.5078], ["O", 0.6193, 0.9998, 0.6897], ["Hf", 0.4474, 0.5237, 0.635], ["O", 0.3217, 0.2497, 0.794], ["O", 0.3626, 0.6987, 0.7364], ["O", 0.4607, 0.216, 0.6551], ["Hf", 0.133, 0.9349, 0.5446], ["Hf", 0.411, 0.1077, 0.7849], ["O", 0.4896, 0.1244, 0.7315], ["O", 0.112, 0.3067, 0.7945], ["O", 0.6415, 0.2126, 0.9484], ["Hf", 0.4605, 0.0324, 0.6762], ["Hf", 0.8272, 0.1555, 0.662], ["O", 0.7842, 0.6149, 0.6404], ["O", 0.032, 0.4948, 0.6415], ["Hf", 0.947, 0.1875, 0.8941], ["O", 0.1126, 0.6197, 0.458], ["O", 0.7644, 0.6832, 0.4971], ["Hf", 0.1361, 0.6214, 0.5191], ["O", 0.3434, 0.6491, 0.6622], ["Hf", 0.4126, 0.0548, 0.5685], ["O", 0.1572, 0.4157, 0.947], ["Hf", 0.1604, 0.0403, 0.7115], ["Hf", 0.6064, 0.9307, 0.8217], ["Hf", 0.5725, 0.2875, 0.6191], ["O", 0.5868, 0.633, 0.9736], ["O", 0.0149, 0.4955, 0.5108], ["O", 0.444, 0.9424, 0.7946], ["O", 0.7938, 0.1609, 0.7792], ["O", 0.7916, 0.87, 0.6482], ["Hf", 0.8072, 0.8349, 0.5353], ["O", 0.2277, 0.4055, 0.5552], ["O", 0.4201, 0.8843, 0.7038], ["Hf", 0.513, 0.5486, 0.9273], ["O", 0.8023, 0.3585, 0.8066], ["Hf", 0.3557, 0.0027, 0.8891], ["O", 0.0039, 0.2754, 0.5551], ["O", 0.1327, 0.6586, 0.7144], ["O", 0.7189, 0.2394, 0.7084], ["O", 0.5986, 0.3334, 0.7771], ["Hf", 0.1912, 0.2265, 0.8419], ["O", 0.9368, 0.0337, 0.9127], ["O", 0.1639, 0.3099, 0.6213], ["O", 0.2885, 0.0831, 0.8426], ["Hf", 0.1889, 0.4748, 0.6096], ["O", 0.5491, 0.407, 0.9512], ["O", 0.0123, 0.1708, 0.8377], ["O", 0.318, 0.5814, 0.9497], ["O", 0.1104, 0.7607, 0.9498], ["Hf", 0.5117, 0.4768, 0.7621], ["O", 0.7827, 0.1606, 0.8711], ["O", 0.6433, 0.5147, 0.8955], ["Hf", 0.9633, 0.8941, 0.6202], ["Hf", 0.3827, 0.4786, 0.539], ["O", 0.0909, 0.5978, 0.5786], ["O", 0.9366, 0.9313, 0.5569], ["Hf", 0.9405, 0.1088, 0.557], ["O", 0.1975, 0.6707, 0.887], ["O", 0.137, 0.4402, 0.7168], ["Hf", 0.6808, 0.552, 0.6848], ["Hf", 0.0408, 0.7927, 0.7047], ["O", 0.1244, 0.1981, 0.8979], ["O", 0.1701, 0.1472, 0.9822], ["Hf", 0.7031, 0.7478, 0.6233], ["Hf", 0.9615, 0.4338, 0.9339], ["O", 0.4714, 0.9877, 0.6179], ["Hf", 0.0324, 0.6764, 0.9041], ["O", 0.4833, 0.5802, 0.8028]]}, "definitions": "The barrier for holes is the channel's valence edge less the insulator's, and that for electrons is the insulator's conduction edge less the channel's. By our own rule, the glass's valence edge passes over one filled level for every 20 anions, which in oxides usually puts it 0.2 to 0.7 eV under the highest, and with nitrogen can put it further. Its conduction edge passes over up to as many empty levels that are spread over fewer than ten atoms.", "run_times": ["r²SCAN and HSE06 on the channel's crystal in our DFT code (8 atoms): 118 s on 16 vCPUs (AMD EPYC).", "melt, quench and vibrations of the glass with PET-MAD, 6 runs (99 atoms): 858 to 1,550 s each on 4 vCPUs (AMD EPYC, Intel Xeon).", "r²SCAN relaxation of the glass in our DFT code, 6 runs (99 atoms): 121 to 575 s each on 16 vCPUs (AMD EPYC, Intel Xeon).", "levels of the glass in our DFT code, once with HSE06 and twice with dielectric-dependent PBE0, 6 runs (99 atoms): 457 to 883 s each on 16 vCPUs (AMD EPYC, Intel Xeon).", "melt and quench of the insulator on the channel with PET-MAD, 10 runs (244 atoms): 609 to 1,620 s each on 16 vCPUs (AMD EPYC, Intel Xeon).", "r²SCAN relaxation of the stack in our DFT code, 10 runs (244 atoms): 411 to 1,576 s each on 16 vCPUs (AMD EPYC, Intel Xeon)."]}